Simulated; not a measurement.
{"formula": "YPtF7", "space_group": "P2_1/c", "property": "refractive index and optical absorption", "method": {"name": "r²SCAN by independent particles, moved to HSE06's gap, without excitons, local fields, phonons or spin–orbit coupling", "program": "dft", "known_error": "In our tests on 54 crystals with direct gaps over 1.2 eV, it missed the refractive index measured below the gap by 3% on average, while Abbe numbers were about a quarter too high, and absorption near the edge was often only half the measured."}, "notes": ["If p, d or f levels of Pt form a band edge, spin–orbit coupling mixes them, which can brighten a weak or forbidden transition, though not one that parity forbids.", "If this gap lies between the filled and the empty d levels of Pt, excitations within that shell can absorb light far below it.", "The onsets share the error of HSE06's gap. We have no test on such crystals, and in our tests on nine compounds of Pd, Pt or Ir without moments, none an oxide, fluoride or chloride, HSE06 missed the measured gap by 0.3 eV on average, either way.", "The remaining notes are on the crystal's structure and ground state.", "In our tests on compounds of Rh, Ir, Pd, Pt or Au with oxygen or a halogen, the gap in r²SCAN was typically 30 to 50% narrower than HSE06's, which may itself be too wide.", "With spin–orbit coupling a gap in r²SCAN is usually too narrow, so it needn't be nearer the real one than the gap without."], "caution": "Some of these results are doubtful; see the notes after them.", "values": {"refractive_index_at_long_wavelengths": 1.62, "electronic_permittivity": 2.62, "refractive_index_at_589_nm": 1.64, "refractive_index_at_589_nm_by_polarisation": {"along b": 1.63, "nearly perpendicular to the ab plane": 1.64, "at 7° from a": 1.65}, "birefringence_at_long_wavelengths": 0.012, "birefringence_at_589_nm": 0.013, "abbe_number": 48, "onset_of_direct_absorption_at_1_per_μm_eV": 4.81, "onset_above_band_gap_eV": 0.17, "onset_of_direct_absorption_at_10_per_μm_eV": 7.03, "direct_absorption_at_589_nm_per_μm": 0, "efficiency_of_an_ideal_solar_cell_0.5_μm_thick_by_direct_absorption_percent": 0.0}, "structure": {"cell": {"a": 8.784, "b": 5.442, "c": 11.871, "beta": 117.69}, "sites": [["Y", "4e", 0.1865, 0.2386, 0.264], ["Pt", "4e", 0.2718, 0.7418, 0.0426], ["F", "4e", 0.0234, 0.7462, 0.95], ["F", "4e", 0.0341, 0.5949, 0.7315], ["F", "4e", 0.2557, 0.5556, 0.1759], ["F", "4e", 0.2749, 0.0626, 0.4582], ["F", "4e", 0.2764, 0.0383, 0.1342], ["F", "4e", 0.294, 0.5664, 0.4136], ["F", "4e", 0.4797, 0.2254, 0.3606]], "relaxed_in": "r²SCAN", "starting_structure": "a calculated one from the Materials Project"}, "ground_state": {"method": "r²SCAN", "program": "dft", "energy_above_hull_meV_per_atom": 0, "magnetic_order": "none"}, "notes_on_the_results": {"notes": ["Every transition is moved up by 1.69 eV, which makes the least direct gap 4.65 eV, as in HSE06. That is also its band gap.", "The transition across r²SCAN's least direct gap, at Γ, is forbidden or nearly so: its Kane energy 2|p|²/m is under 0.01 eV. The first transition at that point whose mean Kane energy is 1 eV or more lies 3.04 eV higher.", "The polarisations' onsets lie close together: their spread, from where one reaches 1 per μm to where all do, is 0.05 eV.", "Up to 12 eV, the mean ε₂, smoothed by 0.1 eV, has peaks of 0.55 at 5.1 eV, 2.5 at 8.1 eV and 8.4 at 9.2 eV.", "Spin–orbit coupling, which is left out, narrows the least direct gap by 0.18 eV, and may move the onsets by as much.", "The remaining notes are on the crystal's structure and ground state.", "The ground state's band edges weren't searched for again with spin–orbit coupling, so its gap with that may be too wide."]}, "run_times": {"this_property": ["HSE06 single point with band energies (36 atoms, 30 k-points, bands at 8 k-points): 43 s on 32 vCPUs (AMD EPYC).", "r²SCAN single point with independent-particle optics (36 atoms, 36 k-points, 18-point k-mesh for the optics, 304 bands, k·p interpolation between the k-points): 35 s on 16 vCPUs (AMD EPYC).", "r²SCAN single point with independent-particle optics (36 atoms, 36 k-points, 1 k-point for the optics, 97 empty bands): 26 s on 16 vCPUs (AMD EPYC).", "Together these used 39 vCPU-minutes."]}}